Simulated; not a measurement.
{"formula": "KVBr3", "space_group": "P6_3/mmc", "property": "refractive index and optical absorption", "method": {"name": "r²SCAN+U+rVV10 by independent particles, moved to HSE06's gap, without excitons, local fields, phonons or spin–orbit coupling", "program": "dft", "known_error": "We have no test on magnets, and in our tests on 54 other crystals with direct gaps over 1.2 eV, it missed the refractive index measured below the gap by 3% on average."}, "notes": ["In a magnet one shift for all transitions is crude, and those within an ion's own shell, which colour many such crystals, are missing.", "The onsets share the error of HSE06's gap. In our tests on 44 magnetic insulators of 3d metals, HSE06 missed the measured gap, mostly an edge of absorption, by 0.7 eV on average, and was usually too wide.", "The remaining notes are on the crystal's structure and ground state.", "In our tests on five chlorides and bromides, the gap in r²SCAN with a U was up to 1.5 eV too narrow.", "r²SCAN+U+rVV10 can choose the wrong magnetic order, or give one to a crystal that really has none."], "caution": "Some of these results are doubtful; see the notes after them.", "structure": {"cell": {"a": 7.314, "c": 6.231}, "sites": [["K", "2c", "1/3", "2/3", 0.25], ["V", "2a", 0, 0, 0], ["Br", "6h", 0.8328, 0.6656, 0.25]], "relaxed_in": "r²SCAN+U+rVV10 (U = 1 eV on V)", "starting_structure": "a guess, made by putting other elements into another crystal's structure, and relaxing or resizing it with learned potentials"}, "values": {"refractive_index_at_long_wavelengths": 1.83, "electronic_permittivity": 3.34, "refractive_index_at_589_nm": 1.87, "refractive_index_at_589_nm_by_polarisation": {"across c": 1.85, "along c": 1.9}, "birefringence_at_long_wavelengths": 0.042, "birefringence_at_589_nm": 0.05, "abbe_number": 31, "onset_of_direct_absorption_at_1_per_μm_eV": 4.17, "onset_above_band_gap_eV": 0.11, "onset_of_direct_absorption_at_10_per_μm_eV": 5.06, "direct_absorption_at_589_nm_per_μm": 0, "efficiency_of_an_ideal_solar_cell_0.5_μm_thick_by_direct_absorption_percent": 0.0}, "ground_state": {"method": "r²SCAN+U+rVV10", "program": "dft", "energy_above_hull_meV_per_atom": 19, "magnetic_order": "antiferromagnetic"}, "notes_on_the_results": {"notes": ["Every transition is moved up by 0.94 eV, which makes the least direct gap 4.07 eV, as in HSE06. That is also its band gap, to within 0.02 eV.", "The transition across r²SCAN+U+rVV10's least direct gap is weak: its Kane energy 2|p|²/m is 0.03 eV, as a mean over polarisations (0.03 across c and 0.01 along c). Several states lie at each end, and the Kane energy is summed over those at one end. The first transition at that point whose mean Kane energy is 1 eV or more lies 1.08 eV higher.", "The polarisations' onsets lie close together: their spread, from where one reaches 1 per μm to where all do, is 0.04 eV.", "Up to 11 eV, the mean ε₂, smoothed by 0.1 eV, has 5 peaks, of which the lowest in energy and the most prominent are 0.31 at 4.3 eV, 1.8 at 6.0 eV, 4.3 at 7.1 eV and 4.7 at 10.1 eV.", "The order of its spins splits polarisations that the given structure makes alike, so the spread of the onsets is unsure, and the birefringence may owe something to that order.", "The remaining notes are on the crystal's structure and ground state.", "The crystal lies 19 meV per atom above another structure of this formula, one built by analogy with a form of KMnBr₃, in space group Pnma."]}, "run_times": {"this_property": ["HSE06 single point with band energies (20 atoms, 12 k-points, bands at 10 k-points, spin-polarised): 81 s on 16 vCPUs (Intel Xeon).", "r²SCAN+U+rVV10 single point with independent-particle optics (20 atoms, 90 k-points, 208 bands, k·p interpolation between the k-points, spin-polarised): 2.6 min on 16 vCPUs (Intel Xeon).", "r²SCAN+U+rVV10 single point with independent-particle optics (20 atoms, 90 k-points, 1 k-point for the optics, 63 empty bands, spin-polarised): 48 s on 16 vCPUs (Intel Xeon).", "Together these used 76 vCPU-minutes."]}}